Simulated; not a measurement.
{"formula": "GaVO4", "space_group": "C2/m", "property": "point defect", "of": {"defect": "Sm on Ga's site"}, "method": {"name": "r²SCAN supercell at one k-point, searched from several starting structures in PBEsol, corrected for its size, and set against HSE06's band edges, with the 4f electrons of Sm held in the core, as many as Sm³⁺ has", "program": "VASP 6.6.1, with our DFT code for the band edges and the permittivity, and pydefect 0.10.1 for the correction", "known_error": "This sort of defect wasn't checked systematically, but donors' levels deeper than 0.1 eV were 0.4 eV from measured ones on average, and anion vacancies' 0.6 eV; any level at which the 4f shell of Sm gains or loses an electron is missing, and so is any charge that needs one; formation energies were 0.5 eV off for Schottky and Frenkel pairs, nearly all in halides, and a like calculation of neutral oxygen vacancies was 0.8 eV off."}, "notes": ["Charges from +2 to −2 were calculated, in a supercell of 96 atoms whose images lie 9.8 Å apart. There, at one mean-value k-point, away from Γ, VASP relaxed 19 defect structures with PBEsol, and then, with r²SCAN, the best at each charge that the defect held. A relaxation stops, often at its first step in the second functional, once it is predicted to gain under 4 meV more in the first or 8 meV in the second, and that gain is counted. One that runs out of steps may have up to 50 meV left. The size correction (after Kumagai and Oba) uses a static permittivity of 16 to 75 by axis.", "The 4f electrons of Sm are held in the core, so any band edge, level or trapping that they would bring is left out.", "An electron that might trap itself beside it wasn't sought. This Sm has no valence electron left to give once the defect's charge is 0, so at +2 the further holes are on the host's atoms. Only the nearest neighbours are listed, so longer bonds may be left out. In such a compound of V, HSE06's gap may be too wide as well as too narrow, and the levels' depths err with it. The edges' error also passes into the formation energies of charged states, and of those with a shallow or localised carrier.", "The remaining notes are on the crystal's structure and ground state.", "In our tests on thirteen oxides of pentavalent V, the gap in r²SCAN was from 13% narrower than the measured one to 30% wider, and more often wider."], "caution": "Some of these results are doubtful; see the notes after them.", "values": {"host_band_gap_eV": 3.71, "stable_charges": [0], "further_charges_may_be_stable": true, "transition_levels": [], "formation_energy_with_fermi_level_at_valence_band_top_eV": {"0": 3.13}, "formation_energy_with_fermi_level_in_mid_gap_eV": 3.13, "growth_for_these_energies": {"favours_the_defect": "most", "chemical_potentials_from_elements_at_0_K_eV": {"Sm": -9.35, "Ga": -3.57}, "in_equilibrium_with": ["the phases into which the crystal would decompose, in its place", "solid Ga₂O₃ from the Materials Project", "solid GaV₃O₉ from Alexandria", "solid SmVO₄ from the Materials Project"]}}, "structure": {"cell": {"a": 12.028, "b": 3.615, "c": 6.548, "beta": 107.58}, "sites": [["Ga", "4i", 0.1991, 0, 0.3076], ["V", "4i", 0.0996, 0, 0.7348], ["O", "4i", 0.0488, 0, 0.3491], ["O", "4i", 0.1366, 0, 0.9978], ["O", "4i", 0.2557, 0, 0.6515], ["O", "4i", 0.3712, 0, 0.3046]], "relaxed_in": "r²SCAN", "starting_structure": "a calculated one from the Alexandria database"}, "ground_state": {"method": "r²SCAN", "program": "our DFT code", "energy_above_hull_meV_per_atom": 24, "magnetic_order": "none"}, "notes_on_the_results": {"notes": ["Aligned by the mean electrostatic potential, HSE06's valence-band top lies 0.69 eV below r²SCAN's, and its conduction-band bottom 0.50 eV above r²SCAN's, whose gap is 2.53 eV with the supercell's settings. Unless it is said below, a deep level stays put while those edges move, so its depth changes by that edge's shift.", "At a charge of 0, it has 6 O at 2.13 to 2.44 Å, where Ga had 6 O at 1.88 to 2.15 Å, and lies 0.4 Å off the site. At a charge of −1, with one unpaired electron and 56% of the atoms' spin on one V, it has 6 O at 2.15 to 2.49 Å, where Ga had 6 O at 1.88 to 2.15 Å, and lies 0.4 Å off the site. At a charge of +1, with one unpaired electron and 79% of the atoms' spin on two O, it has 6 O at 2.17 to 2.55 Å, where Ga had 6 O at 1.88 to 2.15 Å, and lies 0.5 Å off the site, and one O atom has moved 0.8 Å away from the defect's site. At a charge of +2, it has 6 O at 2.16 to 2.61 Å, where Ga had 6 O at 1.88 to 2.15 Å, and lies 0.9 Å off the site, and one O atom has moved 1.1 Å off its site, and two O have formed a bond of 1.49 Å.", "These energies put the crystal 9 meV per atom above its competing phases of other formulas, which is within the functional's error, so it is taken as level with them, which narrows the chemical potentials' range or fixes them.", "The following capture's numbers are only for information, and aren't settled, since the energy of one of its two charges isn't. At a charge of +1 the defect can capture an electron from the conduction-band bottom, which frees 2.70 eV. The atoms then move, by 5.2 amu^½ Å in mass-weighted distance, and give 1.34 eV to phonons, so the emission peaks at 1.36 eV. Of that relaxation, 0.25 eV is the correction for the cell's size, mostly for the ions' polarisation beyond it. The motion and its forces are only those within the cell. By the forces that set off that motion, the phonons' mean energy is 66 meV, and so the Huang–Rhys factor is 20. That makes the band 0.70 eV wide at half its height in the cold, and 0.76 eV at 300 K. The two states' parabolas cross 0.35 eV up, which is the classical barrier to capture without light. Any error in HSE06's gap passes into these energies.", "At a charge of +1, but for the move of the valence-band top to HSE06's, holes are bound hardly more deeply than in the perfect crystal, if at all, and may lie on the host. So that charge isn't counted. At a charge of −1, but for the move of the conduction-band bottom to HSE06's, electrons are bound hardly more deeply than in the perfect crystal, if at all, and may lie on the host. So that charge isn't counted. Whether a charge more positive than 0 is stable isn't known, since that turns on an energy that this method can't give. Whether a charge more negative than 0 is stable isn't known, since that turns on an energy that this method can't give.", "These numbers aren't settled, and are only for information. With the Fermi level at the valence-band top, the formation energy came out at 1.89 eV at a charge of +2, 2.12 eV at +1 and 6.07 eV at −1. Counted from the valence-band top, the runs put the level (+2/+1) at 0.23 eV, the level (+1/0) at 1.01 eV and the level (0/−1) at 2.94 eV.", "O₂ is taken as no richer than at 1000 K and 1 bar, and all else is at 0 K. The supercell's shape and volume were held, and the strain around this Sm reaches its images, so the formation energies may be too high or too low.", "The remaining notes are on the crystal's structure and ground state.", "The crystal lies 24 meV per atom above another structure of this formula, one built by analogy with a form of InVO₄, in space group Cmcm."]}, "run_times": {"this_property": ["Our DFT code, r²SCAN single point (12 atoms, 80 k-points): 9 s on 4 vCPUs (Intel Xeon).", "Our DFT code, HSE06 single point with band energies (12 atoms, 80 k-points, bands at 7 k-points): 1.8 min on 16 vCPUs (Intel Xeon).", "Our DFT code, r²SCAN single point with band energies (12 atoms, 196 k-points, bands at 4 k-points): 8 s on 4 vCPUs (Intel Xeon).", "Our DFT code, r²SCAN DFPT Γ-point phonons, permittivity and Born charges with their ground state (12 atoms, 108 k-points, further k-points of its own for the field's response): 27 s on 16 vCPUs (AMD EPYC).", "pydefect, finite-size charge corrections, 19 runs: 2 to 4 s each on 4 vCPUs (AMD EPYC), summing to 66 s.", "Its runs, timed or not, include those on the perfect crystal, and any on an element, but not those behind its hull of competing phases."]}}